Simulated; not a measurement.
{"formula": "Ag2ZrF8", "space_group": "P-3m1", "property": "a calculation that gave no result", "of": {"calculation": "magnetocrystalline anisotropy", "settings": {"functional": "r2SCAN", "self-consistent": false}}, "method": {"name": "magnetocrystalline anisotropy, for the crystal as relaxed in r²SCAN", "program": "dft"}, "notes": ["The remaining notes are on the crystal's structure and ground state.", "r²SCAN can choose the wrong magnetic order, or give one to a crystal that really has none."], "caution": "The crystal's structure or ground state is in some doubt; see the notes after the results.", "structure": {"cell": {"a": 6.789, "c": 4.148}, "sites": [["Ag", "2d", "1/3", "2/3", 0.2633], ["Zr", "1a", 0, 0, 0], ["F", "2d", "1/3", "2/3", 0.7632], ["F", "6i", 0.1456, 0.8544, 0.2547]], "relaxed_in": "r²SCAN", "starting_structure": "a calculated one from the Alexandria database"}, "ground_state": {"method": "r²SCAN", "program": "dft", "energy_above_hull_meV_per_atom": 124, "magnetic_order": "antiferromagnetic"}, "notes_on_the_results": {"notes": ["The anisotropy is not settled, since the spins' response to spin–orbit coupling could not be solved in second variation. Self-consistent runs, which don't need that response, weren't made.", "The remaining notes are on the crystal's structure and ground state.", "Without a U, the gap in r²SCAN of a compound with moments on an open d shell can be several times too narrow."]}, "run_times": {"this_calculation": ["r²SCAN single point with force-theorem magnetic anisotropy, stopped by an error (22 atoms, 4×4×4 k-mesh, spin-polarised): 35 s on 16 vCPUs (AMD EPYC).", "r²SCAN single point (22 atoms, 4×4×4 k-mesh, spin-polarised): 36 s on 4 vCPUs (AMD EPYC).", "pymatgen, Ewald sums of magnetic dipoles: 1 s on 4 vCPUs (AMD EPYC).", "Together these used 12 vCPU-minutes."]}}